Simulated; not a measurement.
{"formula": "YbB4O7", "space_group": "Pmn2_1", "property": "band gap", "method": {"name": "HSE06, without phonons or spin–orbit coupling, but for the values that name the coupling", "program": "dft", "known_error": "In our tests on two compounds of divalent ytterbium, HSE06's gap without spin–orbit coupling was 0.3 and 0.85 eV narrower than the measured one."}, "notes": ["The change that spin–orbit coupling makes to the gap is from HSE06 made self-consistent with it.", "HSE06 puts ytterbium's filled 4f levels too high, so a gap that starts from them is too narrow, and far too narrow with the coupling.", "Coordinates of k are in the reciprocal axes of the conventional cell.", "The remaining notes are on the crystal's structure and ground state.", "r²SCAN binds trivalent Yb too weakly, by about 0.6 eV for each Yb atom beyond its usual error, and divalent YbCl₂ by 0.4, in our tests against measurement.", "r²SCAN puts ytterbium's filled 4f states too high, so the real gap may be much wider than r²SCAN's."], "values": {"band_gap_eV": 4.94, "gap_type": "direct", "valence_top_at": "Γ", "conduction_bottom_at": "Γ", "least_direct_gap_eV": 4.94, "band_gap_with_spin_orbit_eV": 4.28, "least_direct_gap_with_spin_orbit_eV": 4.28}, "structure": {"cell": {"a": 10.601, "b": 4.377, "c": 4.199}, "sites": [["Yb", "2a", 0, 0.2024, 0], ["B", "4b", 0.1207, 0.6734, 0.4838], ["B", "4b", 0.2492, 0.822, 0.0067], ["O", "2a", 0, 0.782, 0.5935], ["O", "4b", 0.1339, 0.723, 0.1438], ["O", "4b", 0.1384, 0.353, 0.56], ["O", "4b", 0.2248, 0.8636, 0.6478]], "relaxed_in": "r²SCAN", "starting_structure": "a calculated one from the Alexandria database"}, "ground_state": {"method": "r²SCAN", "program": "dft", "energy_above_hull_meV_per_atom": 0, "band_gap_eV": 2.29, "band_gap_with_spin_orbit_eV": 1.69, "magnetic_order": "none"}, "notes_on_the_results": {"notes": ["The valence bands are as high at a point near k = (0.5, 0.25, 0.25), to within 0.01 eV."]}, "run_times": {"this_property": ["HSE06 single point with band energies, 2 runs (24 atoms): 30 s (18 k-points, bands at 2 k-points) and 61 s (64 k-points, bands at 1 k-point) on 16 vCPUs (AMD EPYC).", "HSE06+SOC single point with band energies (24 atoms, 18 k-points, bands at 2 k-points): 6.5 min on 16 vCPUs (Intel Xeon).", "Together these used 2.1 vCPU-hours."]}}